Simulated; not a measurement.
{"formula": "Ca2BiGaO6", "space_group": "P2_1/c", "property": "orbital make-up of the electronic states", "method": {"name": "r²SCAN, with Löwdin's projections of the states", "program": "our DFT code", "known_error": "In our tests on 61 crystals, our DFT code and VASP agreed within 0.05 eV on a centre and 1 point on a share nine times in ten, but another choice of orbitals often changes a share by 10 to 60% of itself, and typically moves a centre by 0.1 eV, or by 0.3 for an early metal's d and 0.7 for a metal's p."}, "notes": ["Our DFT code projects the states on free atoms' orbitals, made orthogonal by Löwdin's method, and our own script averages over energy, so counts and shares are approximate.", "A shell's centre is the mean energy of the middle 80% of its filled states, over all its element's atoms, and its marks are the means around their 10% and 90% points. Its count includes its share of the bonds, so a formally empty shell has one too.", "What a shell has below the lowest energy that is counted, as in the 2s bands of N, O and F, is left out, so its count can be short.", "Energies are from the valence-band top, and states are counted down to −12 eV, or −17 for Bi 6s and Ga 4s. A shell may have gaps between its marks, so its centre is a mean and needn't be a level. Weight in a distant band can pull a mark far out, and the centre too.", "The shares of the highest filled and the lowest empty state are means over any states that are degenerate with them. Those within 0.3 eV can differ, since a flatter band nearby can outweigh that state.", "The rest of the states lies in shells that aren't named, such as most elements' outer s, or in no orbital, as between the atoms. Most metals' empty p shells aren't projected on, so their neighbours' counts and shares take in part of that weight.", "The empty d shell of Ca is projected on for the shares, and not for the counts.", "The d shell of Ca is wide enough to take in part of the neighbours' states, so its weight in the filled states can be too high.", "These states are calculated without spin–orbit coupling, which would split Bi 6p.", "The remaining notes are on the crystal's structure and ground state.", "The gap in r²SCAN is typically 20 to 30% too narrow, by our tests."], "values": {"filled_shells": {"Bi 6s": {"electrons_per_atom": 1.0, "centre_eV": -8.5, "lower_mark_eV": -9.4, "upper_mark_eV": -6.3}, "Bi 6p": {"electrons_per_atom": 1.2, "centre_eV": -3.68, "lower_mark_eV": -5.3, "upper_mark_eV": -1.9}, "Ga 4s": {"electrons_per_atom": 0.5, "centre_eV": -5.72, "lower_mark_eV": -12.9, "upper_mark_eV": -2.6}, "Ga 4p": {"electrons_per_atom": 0.7, "centre_eV": -3.13, "lower_mark_eV": -5.1, "upper_mark_eV": -1.7}, "O 2p": {"electrons_per_atom": 5.1, "centre_eV": -1.47, "lower_mark_eV": -4.2, "upper_mark_eV": -0.3}}, "shares_within_0.3_eV_of_the_valence_band_top_percent": {"O 2p": 96, "Ca 3d": 2, "the rest": 2}, "shares_within_0.3_eV_of_the_conduction_band_bottom_percent": {"O 2p": 55, "Bi 6s": 20, "Ga 4s": 8, "Ca 3d": 1, "Ga 4p": 1, "the rest": 17}, "shares_of_the_highest_filled_state_percent": {"O 2p": 96, "Ca 3d": 2, "the rest": 2}, "shares_of_the_lowest_empty_state_percent": {"O 2p": 54, "Bi 6s": 17, "Ga 4s": 8, "the rest": 21}}, "structure": {"cell": {"a": 5.487, "b": 5.65, "c": 9.539, "beta": 124.71}, "sites": [["Ca", "4e", 0.2663, 0.0554, 0.7512], ["Bi", "2a", 0, 0, 0], ["Ga", "2d", 0.5, 0, 0.5], ["O", "4e", 0.1553, 0.0369, 0.2575], ["O", "4e", 0.2585, 0.6955, 0.0529], ["O", "4e", 0.3626, 0.2083, 0.0536]], "relaxed_in": "r²SCAN", "starting_structure": "a calculated one from the Alexandria database"}, "ground_state": {"method": "r²SCAN", "program": "our DFT code", "energy_above_hull_meV_per_atom": 8, "magnetic_order": "none"}, "run_times": {"this_property": ["Our DFT code, r²SCAN single point with density of states, 2 runs (20 atoms, 100 k-points, 700-point k-mesh for the density of states): 37 to 39 s each on 16 vCPUs (AMD EPYC).", "Of these, the runs added for the analysis of the shells (methods run: r²SCAN) used 10 vCPU-minutes.", "Of these, the runs added for the analysis of the band edges (methods run: r²SCAN) used 9.9 vCPU-minutes.", "A calculation may also rest on runs that weren't added for it."]}}